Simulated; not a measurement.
{"formula": "OsSbSe", "space_group": "P2_1/c", "property": "point defect", "of": {"defect": "Cl on Se's site"}, "method": {"name": "DD-RSH-CAM supercell at one k-point, with the atoms held where r²SCAN left them after a search in PBEsol, and corrected for its size", "program": "VASP 6.6.1, with our DFT code for the band gap and the permittivities, and pydefect 0.10.1 for the correction", "known_error": "Seventeen donors' levels were 0.19 eV from measured ones on average, but the six deeper than 0.1 eV were 0.4 off and the worst 1.7."}, "notes": ["Charges from +1 to −3 were calculated, in a supercell of 48 atoms whose images lie 9.5 Å apart. There, at one mean-value k-point, away from Γ, VASP relaxed 19 defect structures with PBEsol, and then, with r²SCAN, the best at each charge that the defect held. A relaxation stops, often at its first step in the second functional, once it is predicted to gain under 4 meV more in the first or 8 meV in the second, and that gain is counted. One that runs out of steps may have up to 50 meV left. The size correction (after Kumagai and Oba) uses a static permittivity of 24 to 26 by axis.", "Only the nearest neighbours are listed, so longer bonds may be left out.", "The remaining notes are on the crystal's structure and ground state.", "The gap in r²SCAN is typically 20 to 30% too narrow, by our tests.", "With spin–orbit coupling a gap in r²SCAN is usually too narrow, so it needn't be nearer the real one than the gap without."], "caution": "Some of these results are doubtful; see the notes after them.", "structure": {"cell": {"a": 6.414, "b": 6.338, "c": 6.454, "beta": 112.8}, "sites": [["Os", "4e", 0.2131, 0.0053, 0.2001], ["Sb", "4e", 0.3553, 0.635, 0.121], ["Se", "4e", 0.1502, 0.1331, 0.8175]], "relaxed_in": "r²SCAN", "starting_structure": "a calculated one from the Materials Project"}, "values": {"host_band_gap_eV": 1.62, "stable_charges": [1, 0, -1], "further_charges_may_be_stable": true, "transition_levels": [{"charges": "+1/0", "above_valence_band_eV": 0.84, "below_conduction_band_eV": 0.78}, {"charges": "0/-1", "above_valence_band_eV": 1.03, "below_conduction_band_eV": 0.59}]}, "ground_state": {"method": "r²SCAN", "program": "our DFT code", "energy_above_hull_meV_per_atom": 0, "magnetic_order": "none"}, "notes_on_the_results": {"notes": ["VASP then ran DD-RSH-CAM on five of the defect's structures and on the perfect cell, with the atoms held. Those are the states that were stable in r²SCAN or might become so, and the hybrid hasn't tested any other charge. The valence-band top is the perfect cell's highest level, moved by r²SCAN's step from its k-point to the true top, and the gap of 1.6 eV is DD-RSH-CAM's by our DFT code. These values leave out spin–orbit coupling, which narrows the ground state's gap by 0.12 eV. DD-RSH-CAM's share of exact exchange falls from 100% at short range to 6% at long range, which is the inverse of the crystal's electronic permittivity, and is half way between at 0.3 Å. Where a band edge is made of d levels whose shell isn't full, DD-RSH-CAM's gap can be far too wide: by 1 to 3 eV in the monoxides from MnO to NiO (Liu et al., 2020, J. Phys.: Condens. Matter 32, 015502). In our tests it is 0.7 eV too wide in TiO₂, whose shell is empty, and in LiCoO₂, whose cobalt has no moment, it is 6.5 eV where HSE06 gives 4.2.", "A carrier is widely spread in the hybrid. In so small a cell its exchange with itself and the size correction then make its level too deep, so that isn't settled.", "A charge of −2 isn't counted, since its last carriers are probably the band's own, which only so small a cell holds near the defect.", "As the Fermi level rises through the gap, the defect's charge seems to go from +1 to 0, then −1, then −2. (+1/0) lies 0.84 eV above the valence-band top and 0.78 eV below the conduction-band bottom. (0/−1) lies 1.03 eV above the valence-band top and 0.59 eV below the conduction-band bottom. (−1/−2) isn't settled, and came out 1.59 eV above the valence-band top and 0.03 eV below the conduction-band bottom.", "Counting from the valence-band top, the study from r²SCAN's energies, in HSE06's gap of 1.8 eV, has (+1/0) at 1.05 eV; (0/−1) at 1.23 eV. That puts (+1/0) 0.74 eV and (0/−1) 0.56 eV below HSE06's conduction-band bottom.", "At a charge of +1, it has 3 Os at 2.40 to 2.50 Å and 1 Sb at 2.92 Å, where Se had 3 Os at 2.45 to 2.50 Å and 1 Sb at 2.74 Å. At a charge of 0, with one unpaired electron and 67% of the atoms' spin on two Os, it has 3 Os at 2.50 to 2.59 Å and 1 Sb at 2.86 Å, where Se had 3 Os at 2.45 to 2.50 Å and 1 Sb at 2.74 Å. At a charge of −1, it has 3 Os at 2.52 to 2.71 Å and 1 Sb at 2.80 Å, where Se had 3 Os at 2.45 to 2.50 Å and 1 Sb at 2.74 Å. At a charge of −2, with one unpaired electron and 44% of the atoms' spin on one Sb and two Os, it has 3 Os at 2.52 to 2.69 Å and 1 Sb at 2.86 Å, where Se had 3 Os at 2.45 to 2.50 Å and 1 Sb at 2.74 Å.", "At a charge of −2 a carrier has a wide orbital, which in so small a cell gains up to 0.12 eV too much by exchange with itself, so it may be bound that much less.", "That near the conduction-band bottom, and at so high a charge, (−1/−2) may not lie in the gap at all, given the error of the correction for the cell's size.", "The charge 0 is stable by only 0.10 eV, which is within this method's error, so it may not be stable at all."]}, "run_times": {"this_property": ["Our DFT code, r²SCAN DFPT permittivity and Born charges with their ground state (12 atoms, 96 k-points, further k-points of its own for the field's response): 62 s on 16 vCPUs (AMD EPYC).", "Our DFT code, RPA@r²SCAN dielectric matrix at one q-point with its ground state (12 atoms, 4 k-points, 1,009 empty bands, 150 eV screening cutoff): 23 s on 16 vCPUs (AMD EPYC).", "Our DFT code, DD-RSH-CAM single point (12 atoms, 72 k-points): 3.2 min on 16 vCPUs (Intel Xeon).", "Our DFT code, DD-RSH-CAM's screened stand-in single point with band energies (12 atoms, 72 k-points, bands at 7 k-points): 7.2 min on 16 vCPUs (Intel Xeon).", "Our DFT code, r²SCAN single point (12 atoms, 40 k-points): 10 s on 4 vCPUs (Intel Xeon).", "Our DFT code, HSE06 single point with band energies (12 atoms, 72 k-points, bands at 7 k-points): 4.8 min on 16 vCPUs (Intel Xeon).", "Our DFT code, r²SCAN single point with band energies (12 atoms, 80 k-points, bands at 4 k-points): 17 s on 4 vCPUs (Intel Xeon).", "Our DFT code, r²SCAN DFPT Γ-point phonons, permittivity and Born charges with their ground state (12 atoms, 96 k-points, further k-points of its own for the field's response): 1.8 min on 16 vCPUs (Intel Xeon).", "pydefect, finite-size charge corrections, 25 runs: 2 to 3 s each on 4 vCPUs, summing to 57 s.", "Its runs, timed or not, include those on the perfect crystal, and the semilocal search for the defect's structures."]}}